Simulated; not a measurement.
{"film": "amorphous In–Ga oxide (In:Ga = 1:2)", "defect": "one or two trapped holes", "series": "Trapped holes in amorphous In–Ga oxide (In:Ga = 1:2), from site to site", "method": "Plane-wave PAW DFT in our DFT code, at the one k-point (¼, ¼, ¼) and at the film's own fixed lattice. r²SCAN found the structures, with the middle of a smooth cutoff at 330 eV in the searches and then at 540 eV. HSE06, DD-PBE0 and HISS are single points at those structures, at 510 eV. DD-PBE0 has 1/ε∞ = 0.284 of exact exchange, by the film's calculated ε∞, and HISS is a double range-separated hybrid. An even number of electrons was relaxed without spin, and then tested for a lower magnetic state in r²SCAN, but not in the hybrids. \"HSE06, relaxed\" is no single point, but has each structure converged again in HSE06. At each charge DFT relaxed starting structures about the site. Where a first round of those gave a form of the wanted sort, with an even number of electrons, a learned potential proposed more. The lowest form of that sort was taken, which needn't be the lowest in the cell. Where hops were searched, it then settled, step by step, into any lower minimum that it reaches with its charge kept, either over less than 0.2 eV or, if that minimum is no hop away, by a way no higher than its lowest hop. The film wasn't annealed about it. No atom comes or goes, and charge 0 is the perfect film. At +2 two O are bonded, as a peroxide. The first starts lay within about 3.5 Å of the chosen O, and were followed wherever they relaxed to. At +1 one hole is trapped, within 4.2 Å of the chosen O, and may lie on other atoms. A single hole counts as trapped if two atoms have at least 0.45 of its spin in r²SCAN, by Hirshfeld's moments. r²SCAN tends to spread a hole, and to distort the film too little about it. It may find none where a hybrid would, and the hybrids' single points may bind one too weakly. That, or a missed form, would make the correlation energy U too low. So a hole was also relaxed in HSE06 directly, with the metals pushed back from one O near the defect, and the spin set there. It began from r²SCAN's lowest minimum, or from the form with no hole, and r²SCAN's starts may include its result. In \"HSE06, relaxed\", levels and comparisons between sites take the lower of the two forms, unless that hole went over 4.2 Å away. Where it's over 0.1 eV the lower, those comparisons leave out the other methods' values that involve this charge, as a film's means always do. They leave out those values in every method where HSE06's hole didn't stay at the defect, and r²SCAN's lies over 0.2 eV above one that spread or went elsewhere. A formation energy has the Fermi level at the same method's conduction edge and has Kumagai and Oba's correction for a charge's images. A level (q/q′) is the Fermi level at which those charges' lowest forms tie. Unless they say otherwise, levels are counted from the same method's conduction edge in the perfect cell, with its atoms at rest, so a positive one is in the band. The valence edge is that cell's highest filled level, and a level under it means that the holes would rather be in the band. Two charges' forms may lie at different places, and what is calculated from both then includes the energy of that move. The edges are from a 2×2×2 mesh through Γ. Electrons that spread over more than a quarter of the atoms are the band's, and give no value. Atoms' charges and spins, lengths and harmonic wavenumbers are r²SCAN's, the last with all but the defect's own atoms held. A free energy adds the ideal gases, those atoms' modes and an O₂'s spin states, less the chosen O's three modes for each O of the film that those atoms include or replace, and no other change in the film's vibrations or edges. To see whether the glass itself had relaxed, each of r²SCAN's forms was undone and relaxed, which can miss a gain. A form one hop away wasn't, and may include one. It's the end of a hop that was recorded, and others may end lower. In, Ga and Zn count as bonded to O, F or N within 2.65, 2.35 and 2.5 Å, and to Cl within 0.35 more. Two anions are bonded within 2.1 Å, or 2.3 with Cl. A metal's count of O leaves out an added O₂. Its bond to O is broken or made if it passes that length by 0.15 Å on both sides. Coordinates are in Å from the middle of the defect's anions, or from the O that has most of a lone hole, as are a form's distances to the chosen site and to other forms. The film's change leaves out any atom that is added or taken out, with its bonds.", "film's_making": "The film is modelled by 8 cubic, periodic and stoichiometric cells of 180 atoms, with no surface and no hydrogen of their own. A learned potential cooled each from a melt, at 10 K/ps from 1,900 to 700 K, at no pressure. r²SCAN relaxed the cells to zero pressure, though a cube keeps a shear stress of about 1 GPa, and aged them: it put a vacancy (neutral, and +2) or a proton at each O, or a hydride beside each metal atom, relaxed, undid that and relaxed again, and kept any form that was over 0.04 eV lower with no O–O or metal–metal bond. A wider search can still find lower ones. A sputtered or ALD film isn't made so, and its structure may differ.", "known_errors": "At 30 sites of ten such defects in three compositions, r²SCAN's search was repeated with up to twice the starts and other random shakes. Of their 55 forms, 51 kept their energy within 0.05 eV. The other four differed by 0.3 to 0.5 eV (20 to 35% of r²SCAN's mean gap), two each way, so a search can miss a lower form. In cells four times as large, relaxed again in r²SCAN at the lower cutoff and with no new search, 55 formation energies moved by 0.13 eV, and 39 levels by 0.12 (root mean squares; both about 9% of that gap). Those of charged added O, of two holes and of two trapped electrons moved by up to 0.5. One lone hole spread further there. At the same structures, 16 r²SCAN levels differed in VASP by 0.04 eV, and 47 formation energies by 0.08 (root mean squares; 3 and 6% of that gap). From each method's conduction edge, 27 two-electron levels of added O, and of N, F or Cl in an O's place, lay on average 0.60 eV higher in r²SCAN than in the RPA with G₀W₀'s edge, and 0.42 higher in HSE06 (20 and 14% of G₀W₀'s gap). DD-PBE0's and HISS's differed from the RPA's by 2 and 4% of it (root mean squares).", "lab_check": "No energy or level of this defect in an amorphous film was compared with a measurement, so those and their trends with composition are unchecked. We found no sound measured energy of a peroxide of In, Ga or Zn. In crystals, the enthalpies of making Li₂O₂, SrO₂ and BaO₂ from their metals' oxides and O₂ were compared with measured ones, at 298 K and with r²SCAN's harmonic modes. HSE06's were too high by 0.29 eV for each added O (a root mean square; 49% of their size), which misses our bar of 0.2 eV, DD-PBE0's by 49%, HISS's by 41% and r²SCAN's by 27%. HSE06's changes between metals were off by 17% of the measured changes, within our bar of 50%. In crystalline β-Ga₂O₃ a spin resonance is put down to a hole that traps itself on one O, though that is disputed. r²SCAN's search found none there, which is a miss. HSE06's direct relaxation was added after that, and so doesn't count, but traps one, with its level 0.14 eV (3% of the gap) over the valence edge. HSE06's gap of amorphous InGaZnO₄ is 21% under measured ones, and DD-PBE0's and HISS's are 8 to 9% over.", "cell": {"atoms": "In24 Ga48 O108", "side_Å": 13.02, "film's_density_g/cm³": 5.82}, "site": "cell 1, site 136, an O that was chosen for having the largest share of its cell's highest filled level in r²SCAN", "that_O_in_the_perfect_film": {"its_metals_(and_how_many_O_each_has)": "Ga at 1.87 Å (5 O), In at 2.02 Å (5 O), In at 2.05 Å (5 O)", "Bader_charge_e": -1.29, "electron's_potential_energy_over_the_mean_at_O_eV": 0.99, "atoms_within_3.5_Å_of_it_xyz": "O 0.00 0.00 0.00; Ga 1.70 0.58 -0.53; In -1.17 -0.64 -1.52; In -0.11 0.73 1.91; O 0.96 2.24 -1.04; O 2.01 0.78 1.54; O -2.40 -1.45 0.07; O 1.72 -0.07 -2.29; O 2.65 -1.12 -0.19; O 0.26 -2.82 0.84; O -0.12 -2.47 -1.71; Ga 1.53 -2.62 -0.57; O -2.05 -0.09 2.32; O -1.01 2.56 1.64; O -0.82 0.88 -2.99"}, "cell's_gap_eV": {"r²SCAN": 1.71, "HSE06": 2.76, "DD-PBE0": 3.79, "HISS": 3.72, "HSE06, relaxed": 2.85}, "calculated_static_permittivity_in_the_correction": 12.8, "charges": [{"charge": "+2", "starting_structures": "49, of which 3 shared their charge with a band, or had no bond to hold it", "it_is": "a peroxide ion", "bonds": ["O–O at 1.477 Å"], "its_anions": [{"atom": "O", "its_metals_(and_how_many_O_each_has)": "In at 2.14 Å (6 O), In at 2.26 Å (6 O)", "Bader_charge_e": -0.67}, {"atom": "O", "its_metals_(and_how_many_O_each_has)": "Ga at 1.94 Å (4 O), Ga at 2.09 Å (5 O)", "Bader_charge_e": -0.72}], "from_the_chosen_site_Å": 2.91, "film's_change": {"furthest_move": "O by 1.43 Å", "move_over_0.5_Å": "1 O", "bonds_broken": "1 In–O and 1 Ga–O"}, "atoms_within_3.5_Å_xyz": "O -0.26 0.27 -0.64; O 0.26 -0.27 0.64; Ga 2.19 -0.03 0.59; Ga -1.46 -0.59 1.78; In 0.65 -0.78 -2.26; In -1.13 2.30 -0.15; O -2.18 1.14 1.31; O 0.29 2.54 1.28; O 2.61 -0.40 -1.21; O -2.74 -1.27 0.59; O -0.56 -2.26 2.21; O 0.62 -2.90 -1.29; O 1.95 2.46 -1.08", "its_own_atoms'_wavenumbers_cm⁻¹": [881, 530, 466, 274, 246, 216], "formation_energy_eV": {"r²SCAN": 2.63, "HSE06": 3.0, "DD-PBE0": 3.89, "HISS": 3.9, "HSE06, relaxed": 3.06}, "of_which_the_images'_correction_in_r²SCAN_eV": 0.45}, {"charge": "+1", "starting_structures": "11", "atoms_with_at_least_0.1_of_the_hole's_spin": [{"atom": "O", "its_metals_(and_how_many_O_each_has)": "Ga at 1.93 Å (5 O), Ga at 2.02 Å (5 O)", "Bader_charge_e": -0.93, "spin": 0.58}, {"atom": "O", "its_metals_(and_how_many_O_each_has)": "Ga at 1.95 Å (6 O), In at 2.07 Å (5 O), In at 2.10 Å (5 O)", "Bader_charge_e": -1.12, "spin": 0.3, "from_the_first_Å": 2.39}], "from_the_chosen_site_Å": 2.53, "film's_change": {"furthest_move": "O by 0.48 Å"}, "atoms_within_3.5_Å_xyz": "O 0.00 0.00 0.00; Ga -1.77 -0.73 -0.24; Ga 1.36 -0.21 -1.49; O -0.13 2.22 -0.89; O -0.30 -0.19 -2.55; In 0.97 -2.33 0.91; O 0.31 -1.07 2.53; O -1.00 -2.58 0.04; O 2.32 -1.48 -0.44; O -2.61 0.96 -0.86; O 2.53 1.24 -1.11; O -2.62 -0.90 1.49; In -1.34 1.67 -2.47; In -0.28 3.13 1.00; O -2.23 2.32 1.37", "formation_energy_eV": {"r²SCAN": 1.63, "HSE06": 2.08, "DD-PBE0": 2.56, "HISS": 2.71, "HSE06, relaxed": 2.08}, "of_which_the_images'_correction_in_r²SCAN_eV": 0.11, "the_hole_as_it_relaxed_in_HSE06_directly,_with_that_method's_lengths_and_spins": {"atoms_with_at_least_0.1_of_the_hole's_spin": [{"atom": "O", "its_metals_(and_how_many_O_each_has)": "Ga at 1.94 Å (5 O), Ga at 2.07 Å (5 O)", "spin": 0.71}, {"atom": "O", "its_metals_(and_how_many_O_each_has)": "Ga at 1.92 Å (6 O), In at 2.05 Å (5 O), In at 2.08 Å (5 O)", "spin": 0.2, "from_the_first_Å": 2.38}], "from_the_chosen_site_Å": 2.52, "from_the_other_charges'_forms_Å": {"+2": 2.2}, "film's_change": {"furthest_move": "O by 0.50 Å", "bonds_broken": "1 In–O"}, "formation_energy_eV": {"HSE06, relaxed": 2.08}}}], "between_the_charges'_forms_in_r²SCAN_Å": {"+2 and +1": 2.2}, "levels_from_the_conduction_edge_eV": {"(+2/0)": {"r²SCAN": -1.32, "HSE06": -1.5, "DD-PBE0": -1.95, "HISS": -1.95, "HSE06, relaxed": -1.53}, "(+2/+1)": {"r²SCAN": -1.0, "HSE06": -0.92, "DD-PBE0": -1.33, "HISS": -1.19, "HSE06, relaxed": -0.98}, "(+1/0)": {"r²SCAN": -1.63, "HSE06": -2.08, "DD-PBE0": -2.56, "HISS": -2.71, "HSE06, relaxed": -2.08}}, "those_levels_over_the_valence_edge_eV": {"(+2/0)": {"r²SCAN": 0.4, "HSE06": 1.26, "DD-PBE0": 1.85, "HISS": 1.77, "HSE06, relaxed": 1.33}, "(+2/+1)": {"r²SCAN": 0.71, "HSE06": 1.84, "DD-PBE0": 2.46, "HISS": 2.53, "HSE06, relaxed": 1.88}, "(+1/0)": {"r²SCAN": 0.08, "HSE06": 0.69, "DD-PBE0": 1.23, "HISS": 1.01, "HSE06, relaxed": 0.78}}, "correlation_energy_U,_the_second_electron's_level_less_the_first's_eV": {"r²SCAN": -0.64, "HSE06": -1.15, "DD-PBE0": -1.23, "HISS": -1.51, "HSE06, relaxed": -1.1}, "note_on_the_runs": "A run of rough relaxations has up to four, with the time of all and the steps of the longest.", "run_times": ["rough r²SCAN relaxations of a search, in our DFT code, 26 runs (180 atoms): 241 to 1,292 s each on 4 vCPUs (AMD EPYC, Intel Xeon).", "relaxations with a learned potential, and not DFT (180 atoms): 8 s on one shared H100.", "r²SCAN relaxation and single point, in our DFT code, 2 runs (180 atoms): 465 to 526 s each on 8 vCPUs (AMD EPYC, Intel Xeon).", "single points in HSE06, DD-PBE0, HISS, with the search for lower states, in our DFT code, 2 runs (180 atoms): 55 to 150 s each on one H100.", "HSE06 relaxation and single point, in our DFT code, 3 runs (180 atoms): 25 to 67 s each on one H100.", "r²SCAN force constants by finite differences, in our DFT code, 2 runs (180 atoms): 234 to 792 s each on 8 vCPUs (AMD EPYC, Intel Xeon).", "r²SCAN relaxation and single point, in our DFT code (180 atoms): 16 s on one H200.", "rough r²SCAN relaxations of a search, in our DFT code (180 atoms): 9 s on one H200.", "single points in HSE06, DD-PBE0, HISS, with the search for lower states, in our DFT code (180 atoms): 53 s on one H200.", "HSE06 relaxation and single point, in our DFT code (180 atoms): 28 s on one H200.", "single points in r²SCAN, HSE06, DD-PBE0, HISS, with the search for lower states, in our DFT code (180 atoms): 131 s on one H200.", "single points in HSE06, with the search for lower states, in our DFT code (180 atoms): 37 s on one H200."]}